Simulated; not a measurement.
{"title": "H₂O breaking the last Hf–O back bond of (*O)HfF₃, on α-cristobalite SiO₂(101) with 4.9 single silanols per nm² (after 2 HF)", "sort": "cleavage of the last back bond", "process": "chemical etching, by neutral molecules or atoms in a vacuum, with no ions, light or solvent", "equation": "(*O)HfF₃ + H₂O(g) → *OH + HfF₃(OH)(g)", "notation": "A star marks an atom that is bound to the rest of the solid, a dot a dangling bond, and (g) one molecule or atom in the gas.", "surface": "α-cristobalite SiO₂(101) with 4.9 single silanols per nm². Hf took the place of the reacting Si atom. On the reacting Hf atom, F took the place of OH. The surface had already been through (*O)₃HfF + HF(g) → (*O)₂HfF₂···*OH. Then came (*O)₂HfF₂ + HF(g) → (*O)HfF₃ + *OH. Each earlier step gave the lowest such product that a search found, whatever its barrier. The reacting atom also has a dative bond to *OH, which the step's equation leaves out. The reacting atom also has a dative bond to *OH, which the step's equation leaves out.", "molecules": ["H₂O, water"], "series": [{"series": "A molecule breaks one of a surface atom's bonds (the proton's relay: none; the surface: α-cristobalite SiO₂(101) with 4.9 single silanols per nm²; the site: 1; the bond: to *O (a back bond); the atom's end groups: F₃; the atom's bonds to the solid: 1; the earlier steps: 2 × HF; the reacting element: Hf)", "what_changes": "the etchant", "here": "H₂O"}, {"series": "A molecule breaks one of a surface atom's bonds (the etchant: H₂O; the proton's relay: none; the surface: α-cristobalite SiO₂(101) with 4.9 single silanols per nm²; the site: 1; the bond: to *O (a back bond); the atom's end groups: F₃; the atom's bonds to the solid: 1; the earlier steps: 2 × HF)", "what_changes": "the reacting element", "here": "Hf"}, {"series": "A molecule breaks one of a surface atom's bonds (the etchant: H₂O; the proton's relay: none; the surface: α-cristobalite SiO₂(101) with 4.9 single silanols per nm²; the site: 1; the atom's end groups at first: F; the reacting element: Hf; the kind of bond: one to the solid; the earlier steps' gas: HF)", "what_changes": "the number of earlier steps on that atom", "here": "2, (*O)HfF₃, bond to *O (a back bond)"}], "method": {"slab": "The slab was cut from the bulk crystal, with two sheets of tetrahedra. Its lowest layers are held at the bulk's places, and their cut bonds are capped with H. Its top was annealed with the learned potential PET-MAD-S 1.6, and r²SCAN+rVV10 then chose among several forms. For this record DFT relaxed all but the 40 held atoms of the slab's 115 (HfSi₃₁H₁₇O₆₃F₃), in a periodic cell of 12.86 by 12.86 Å at 99° (1.63 nm²) that is 22.5 Å high. The cell's sides and the held atoms' places were set beforehand, with our DFT code, another plane-wave PAW code.", "dft": "Plane-wave PAW DFT in VASP 6.6.1, with a cutoff of 500 eV, the Γ point alone, Gaussian smearing of 0.01 eV and a dipole correction. Each gas is one molecule in a box, at the same cutoff. The PAW datasets are VASP's F_GW_new, H_GW, Hf_sv_GW, O_GW_new and Si, whose projectors are applied in real space on slabs. Structures were converged on r²SCAN+rVV10's own forces, to 0.03 eV/Å unless a doubt says otherwise, by our optimiser, in which a learned potential only chooses the next point. Each energy is then a single point from a fresh start, with its total moment held at a whole number. Where a closed shell on a slab had orbitals that polarise easily, or a narrow gap, a start with opposed moments was tried too, and a triplet if that won, if the gap was narrow or, in r²SCAN+rVV10, if one atom had filled and empty levels close together. A molecule with a small gap was tried at other total moments. Other methods began from r²SCAN+rVV10's moments, and on a slab kept an open shell's total. The lowest state is given, and that search can miss a lower one. The values in HSE06-D3(BJ), rev-vdW-DF2 and RPBE are such single points on r²SCAN+rVV10's structures, and not those methods' own minima or saddles. RPBE has no dispersion term, so can put a state that dispersion binds, as it does a large adsorbed molecule, far too high. Short launches in RPBE start each run, seed its spins, and print the charges of r²SCAN+rVV10's orbitals, which they then hold still. Their energies and forces, of which VASP can warn, aren't used. HSE06's exact exchange is on VASP's coarser grid (PRECFOCK = Fast), which by an estimate puts about 1% of such cases off by 0.02 to 0.05 eV, or over 10% of a small value.", "search": "Paths were searched with the potential PET-MAD (PET-MAD-S 1.6, learned from r²SCAN without spin), with D3(BJ) added. From 1 choice of reacting atoms it relaxed 152 poses with the bonds half made, tried to climb from 12 of them to saddles, and drove the bonds from 16 other starts, and found 11 paths, repeats included. 5 of the lowest paths were then tried in DFT. The record gives one that runs downhill from the gas if there is one, and otherwise the lowest, preferring those without side reactions. Each saddle has a negative curvature in DFT, and was followed down on both sides. A lower path, or another reaction altogether, may exist. Any barrier between the gas and the path's start wasn't searched for in DFT. Beside those counts, a second search from 22 new starts, with another learned potential, offered DFT two further paths. The path that is given came from it. The lowest product was also sought by a second search, from new starts.", "zero_point_terms": "They are harmonic, from the vibrations of 15 atoms at and around the reacting bonds, with all the others held. DFT's are from central differences of 0.03 Å, which soften the turning of an X–H, so that a free H₂'s or HF's reads up to about 200i cm⁻¹. "}, "known_errors": ["Where 17 saddles from the same search were set against experiments, mostly for small molecules on silicon and metals, r²SCAN+rVV10's energy from the gas was off by 0.38 eV on average (70% of their mean size), and too low in 16. Against seven measured activation energies of eliminations from silanes, halodisilanes and germanes in the gas, r²SCAN+rVV10 with zero-point terms was off by 0.18 eV on average (8%), and missed our mark on the changes between like reactions (0.28 eV off, or about 100% of their mean size). On those molecules ωB97M-V (7%) and CCSD(T) (5%) met our marks. The highest step of one atom's removal didn't predict the measured activation energies of eight whole etches of Si and SiO₂, and missed our mark. Three of those, all by halogens or their atoms, had a stage for which no path to a stable product was found, and the other five were off by 0.8 eV on average (about 80%). These checks, and any counts of repeated searches, are from calculations in our DFT code, another code. The quickest 26 of 28 steps that were searched afresh in both codes had the same sort of outcome, though in one a search found only a part of the path. Their r²SCAN+rVV10 barriers and other energies differed by a mean 0.018 eV (under 2%), and by at most 0.05 eV but for two reaction energies (0.13 and 0.28 eV), whose searches probably found different products. The other 2 weren't compared.", "In a random 44 steps with a whole barrier, a harder search from another seed moved that by a mean 0.04 eV (3%), and lowered no highest saddle by over 0.05 eV, but in two it found only a barrier 0.3 or 0.5 eV (5 or 48%) higher. Of eight with a partial or stray path, it lowered one by 1.05 eV (75% of those barriers' mean). Of 11 with no barrier, it gave a saddle in one. ", "Energies are electronic ones, extrapolated to no smearing, with no zero-point, thermal or entropy terms and no spin–orbit coupling. They hold for this slab and coverage, and the slab's size wasn't varied for this case.", "A surface that earlier steps prepared may not be in its lowest form. "], "doubts": ["Some of these results are doubtful; see the notes after them."], "reacting_bonds": {"mechanism_searched": "The reacting Hf atom gains OH, and the O atom from which it parts gains H.", "site_and_mechanism": "directly", "bonds_to_form": ["Hf81–O116", "O78–H117"], "bonds_to_break": ["O116–H117", "Hf81–O78"], "bonds_free_to_break_or_stay": ["Hf81–O57", "Hf81–O98"]}, "outcome": "One saddle was found on the path. After that the new bonds are made, but what leaves had to be dragged off, and fell back when it was let go, so the path's end is no minimum. The path's end lies 1.32 eV above the saddle, so the whole step needs more than its barrier. The step's largest rise is from the adsorbed complex to the products apart.", "values": [{"quantity": "barrier, for a part of the step", "definition": "The energy of the saddle less that of the adsorbed complex. The path itself starts 0.52 eV above the latter, and no barrier between those two was calculated.", "eV": {"r²SCAN+rVV10": 1.14, "HSE06-D3(BJ)": 1.22, "rev-vdW-DF2": 1.12, "RPBE": 1.11}, "agreement": "The slab's 3 methods with dispersion span 0.10 eV, or 9% of r²SCAN+rVV10's value.", "zero_point_term_to_add_eV": {"r²SCAN+rVV10": -0.02}}, {"quantity": "saddle's energy from the gas, for a part of the step", "definition": "The energy of the saddle less that of the reactants apart. It's negative where the saddle lies below the gas's level.", "eV": {"r²SCAN+rVV10": 0.22, "HSE06-D3(BJ)": 0.46, "rev-vdW-DF2": 0.33, "RPBE": 0.88}, "agreement": "The slab's 3 methods with dispersion agree on the sign, and span 0.24 eV, or 109% of r²SCAN+rVV10's value. RPBE, without dispersion, has the same sign as r²SCAN+rVV10.", "zero_point_term_to_add_eV": {"r²SCAN+rVV10": 0.1}}, {"quantity": "largest rise", "definition": "Each method's own largest rise from one state to a later one, between the reactants and the products, among the states that it calculated. In r²SCAN+rVV10 it's from the adsorbed complex to the products apart.", "eV": {"r²SCAN+rVV10": 2.4, "HSE06-D3(BJ)": 2.19, "rev-vdW-DF2": 1.95, "RPBE": 1.11}, "agreement": "The slab's 3 methods with dispersion span 0.45 eV, or 19% of r²SCAN+rVV10's value.", "zero_point_term_to_add_eV": {"r²SCAN+rVV10": -0.13}}, {"quantity": "adsorption energy", "definition": "The energy of the adsorbed complex less that of the reactants apart. It's negative where the gas binds, before it reacts. Only places near the reacting sites were searched.", "eV": {"r²SCAN+rVV10": -0.93, "HSE06-D3(BJ)": -0.76, "rev-vdW-DF2": -0.78, "RPBE": -0.23}, "agreement": "The slab's 3 methods with dispersion agree on the sign, and span 0.17 eV, or 18% of r²SCAN+rVV10's value. RPBE, without dispersion, has the same sign as r²SCAN+rVV10.", "zero_point_term_to_add_eV": {"r²SCAN+rVV10": 0.12}}, {"quantity": "reaction energy", "definition": "The energy of the products apart less that of the reactants apart. It's negative where the step releases energy. The surface after was relaxed from this path's end, and may not be in its lowest form.", "eV": {"r²SCAN+rVV10": 1.47, "HSE06-D3(BJ)": 1.43, "rev-vdW-DF2": 1.17, "RPBE": 0.35}, "agreement": "The slab's 3 methods with dispersion agree on the sign, and span 0.30 eV, or 20% of r²SCAN+rVV10's value. RPBE, without dispersion, has the same sign as r²SCAN+rVV10.", "zero_point_term_to_add_eV": {"r²SCAN+rVV10": -0.01}}, {"quantity": "reaction energy to the lowest product found", "definition": "The same equation's energy, to the lowest product of a separate search over sites and conformers, which a learned potential proposed and DFT relaxed. No path to that product was calculated. This case's series take this value. Its route or site: directly. In it O57 is bonded to H113 and Si53; O78 is bonded to H117 and Si54; O98 is bonded to H102 and Si74; H117 is bonded to O78.", "eV": {"r²SCAN+rVV10": 1.33, "HSE06-D3(BJ)": 1.32, "rev-vdW-DF2": 1.05, "RPBE": 0.31}, "agreement": "The slab's 3 methods with dispersion agree on the sign, and span 0.28 eV, or 21% of r²SCAN+rVV10's value. RPBE, without dispersion, has the same sign as r²SCAN+rVV10."}], "notes": ["The path was built on another form of the surface, to which the potential relaxed it. In DFT that lies 0.18 eV below the prepared one, whose place it takes as the reference.", "Where two minima follow each other on the path, the saddle between them wasn't located. They can differ in conformation or in bonding.", "No rate is given, since the barrier or the vibrations that were calculated don't support one."], "states": {"about": "All of these are r²SCAN+rVV10's, unless a key names another method. An atom's number is its place in the cell, and a bonded neighbour is any atom within about 1.3 times the sum of the covalent radii, which at a saddle can be a mere contact. Energies count from the surface before the step, with any arriving gas far away. An imaginary wavenumber is from DFT's curvature along a direction that the optimiser's model gave, so its size is roughly a lower limit. Stiff vibrations are the harmonic ones above 1300 cm⁻¹, of the atoms around the reacting bonds alone. A slab's gap and edges are those of the whole thin slab at its k-points, surface states and underside included, so they aren't the material's own. Where a molecule has no bound empty level, its LUMO is a state of its box. The dipole is the whole cell's, and is positive where its positive end is on top. Bader's charges are from VASP's smooth valence density, in basins that critic2 found, and in tests lay up to 0.23 e from those of our DFT code (about 6% of Si's, and 10% of H's). ", "in_order": [{"state": "the surface before the step", "is": "a minimum", "lengths_Å": {"Hf81–O78": 1.99, "Hf81–O57": 2.34, "Hf81–O98": 3.7}, "stiff_vibrations_per_cm": [3719, 3779], "bonded_neighbours_Å": {"O57": "H113 0.97, Si53 1.66, Hf81 2.34", "O78": "Si54 1.60, Hf81 1.99", "Hf81": "F111 1.91, F112 1.95, F114 1.97, O78 1.99, O85 2.27, O57 2.34", "O98": "H102 0.96, Si74 1.62"}, "bader_charges_e": {"O57": -1.48, "O78": -1.49, "Hf81": 2.75, "O98": -1.46}, "gap_eV": {"r²SCAN+rVV10": 6.59, "HSE06-D3(BJ)": 7.76}, "band_edges_from_the_vacuum_eV": {"r²SCAN+rVV10": {"highest_filled": -8.51, "lowest_empty": -1.92}, "HSE06-D3(BJ)": {"highest_filled": -9.44, "lowest_empty": -1.68}}, "dipole_e_Å": -0.5, "angles_deg": {"Hf81–O78–Si54": 153}}, {"state": "the arriving gas", "is": "a molecule of H₂O", "lengths_Å": {"O116–H117": 0.96}, "stiff_vibrations_per_cm": [1629, 3778, 3882], "bonded_neighbours_Å": {"O116": "H117 0.96, H118 0.96", "H117": "O116 0.96"}, "bader_charges_e": {"O116": -1.25, "H117": 0.62}, "homo_lumo_gap_eV": {"r²SCAN+rVV10": 7.19, "HSE06-D3(BJ)": 7.95}}, {"state": "the adsorbed complex", "is": "a minimum off the path, the lowest that was found with the gas whole, which may lie at another site", "energy_eV": -0.93, "lengths_Å": {"O116–H117": 0.97, "O116–Hf81": 2.33, "H117–Hf81": 2.89}, "stiff_vibrations_per_cm": [1605, 3577, 3666, 3711, 3810], "bonded_neighbours_Å": {"Hf81": "F112 1.96, F111 1.96, F114 1.97, O78 2.00, O85 2.31, O116 2.33, O57 2.46", "O116": "H118 0.96, H117 0.97, Hf81 2.33", "H117": "O116 0.97"}, "bader_charges_e": {"Hf81": 2.77, "O116": -1.29, "H117": 0.66, "sum over the atoms from the gas": 0.05}, "gap_eV": {"r²SCAN+rVV10": 6.36, "HSE06-D3(BJ)": 7.49}, "dipole_e_Å": -0.44}, {"state": "the path's start", "is": "a minimum", "energy_eV": -0.41, "lengths_Å": {"Hf81–O116": 2.45, "O78–H117": 2.45, "O116–H117": 0.97, "Hf81–O78": 2.03, "Hf81–O57": 2.41, "Hf81–O98": 4.05}}, {"state": "the saddle", "is": "a saddle", "energy_eV": 0.22, "lengths_Å": {"Hf81–O116": 2.1, "O78–H117": 0.98, "O116–H117": 1.95, "Hf81–O78": 2.3, "Hf81–O57": 2.45, "Hf81–O98": 4.06}, "angles_deg": {"H117–O116–Hf81": 76, "O78–Hf81–O116": 69, "O57–Hf81–O116": 130, "O98–Hf81–O116": 53, "O116–H117–O78": 112, "Hf81–O78–H117": 89}, "stiff_vibrations_per_cm": [3449, 3652, 3716, 3789], "bonded_neighbours_Å": {"O57": "H113 0.97, Si53 1.67, Hf81 2.45", "O78": "H117 0.98, Si54 1.68, Hf81 2.30", "Hf81": "F111 1.92, F114 1.97, F112 1.97, O116 2.10, O85 2.26, O78 2.30, O57 2.45", "O98": "H102 0.97, Si74 1.61", "O116": "H118 0.96, Hf81 2.10", "H117": "O78 0.98"}, "bader_charges_e": {"O57": -1.47, "O78": -1.47, "Hf81": 2.74, "O98": -1.48, "O116": -1.32, "H117": 0.68}, "gap_eV": {"r²SCAN+rVV10": 6.1, "HSE06-D3(BJ)": 7.28}, "dipole_e_Å": -0.62}, {"state": "intermediate 1", "is": "a minimum", "energy_eV": 0.04, "lengths_Å": {"Hf81–O116": 2.11, "O78–H117": 0.97, "O116–H117": 3.37, "Hf81–O78": 2.24, "Hf81–O57": 2.48, "Hf81–O98": 3.94}}, {"state": "the path's end", "is": "no minimum, but the point to which the atoms were dragged", "energy_eV": 1.54, "lengths_Å": {"Hf81–O116": 1.95, "O78–H117": 0.98, "O116–H117": 4.42, "Hf81–O78": 4.77, "Hf81–O57": 5.08, "Hf81–O98": 4.69}, "other_bonds_since_the_reactants": "Hf81–O85 parted"}, {"state": "the surface after the step", "is": "a minimum", "lengths_Å": {"O78–H117": 0.98}, "stiff_vibrations_per_cm": [3468, 3774, 3777], "bonded_neighbours_Å": {"O57": "H113 0.96, Si53 1.64", "O78": "H117 0.98, Si54 1.61", "O98": "H102 0.96, Si74 1.62", "H117": "O78 0.98"}, "bader_charges_e": {"O57": -1.48, "O78": -1.54, "O98": -1.48, "H117": 0.73}, "gap_eV": {"r²SCAN+rVV10": 6.51, "HSE06-D3(BJ)": 7.59}, "band_edges_from_the_vacuum_eV": {"r²SCAN+rVV10": {"highest_filled": -8.13, "lowest_empty": -1.61}, "HSE06-D3(BJ)": {"highest_filled": -9.07, "lowest_empty": -1.47}}, "dipole_e_Å": -0.13}, {"state": "the leaving gas", "is": "a molecule of HfHOF₃", "lengths_Å": {"Hf81–O116": 1.89}, "stiff_vibrations_per_cm": [3955], "bonded_neighbours_Å": {"Hf81": "O116 1.89, F111 1.90, F112 1.90, F114 1.90", "O116": "H118 0.95, Hf81 1.89"}, "bader_charges_e": {"Hf81": 2.68, "O116": -1.29}, "homo_lumo_gap_eV": {"r²SCAN+rVV10": 8.0, "HSE06-D3(BJ)": 8.71}}]}, "structures": {"about": "Positions in Å of the reacting groups and the atoms that hold them, with the vacuum along +z. The minima and saddles are r²SCAN+rVV10's. The slab is periodic in its plane, so two bonded atoms may be printed a cell apart.", "the path's start": "Si53 6.48 9.73 11.34; Si54 2.85 12.99 11.37; O57 5.29 10.70 11.96; Si74 1.39 10.47 12.33; O78 4.08 13.11 12.38; Hf81 5.11 12.18 13.86; O85 6.94 12.80 12.75; O98 1.20 11.12 13.79; H102 2.00 11.07 14.34; F111 5.86 13.35 15.20; F112 3.77 10.88 14.47; H113 4.45 10.70 11.48; F114 6.42 10.80 14.38; O116 3.41 13.59 14.91; H117 3.56 14.40 14.40; H118 3.81 13.78 15.77", "the saddle": "Si53 6.46 9.82 11.34; Si54 2.76 13.05 11.34; O57 5.28 10.86 11.90; Si74 1.39 10.48 12.40; O78 4.08 13.34 12.33; Hf81 5.05 12.10 14.00; O85 6.82 12.94 12.87; O98 1.13 11.07 13.88; H102 1.92 11.18 14.43; F111 5.88 13.05 15.45; F112 3.81 10.58 14.21; H113 4.38 10.61 11.62; F114 6.42 10.75 14.44; O116 3.44 13.23 14.73; H117 3.84 14.02 12.99; H118 3.68 13.59 15.59", "the surface after the step": "Si53 6.35 9.80 11.32; Si54 2.59 13.13 11.30; O57 5.29 10.94 11.84; Si74 1.27 10.58 12.38; O78 3.59 13.40 12.53; O85 6.29 13.32 12.82; O98 1.29 11.17 13.89; H102 1.11 12.11 14.01; H113 4.39 10.94 11.50; H117 4.56 13.53 12.52"}, "notes_on_the_results": {"doubts": ["The path's start lies 0.52 eV above the adsorbed complex. No path up to it was converged, so a higher saddle may lie there.", "Another proposed path, which might be lower, came to nothing in DFT. The path has a hump, at which no saddle was found."]}, "run_times": ["r²SCAN+rVV10 relaxation in VASP, with the learned potential PET-MAD choosing the steps (111 atoms): 1,388 s on 16 vCPUs (AMD EPYC).", "r²SCAN+rVV10 single point in VASP, after a rough start in RPBE, 24 runs (111 to 118 atoms): 210 to 422 s each on 32 vCPUs (AMD EPYC, Intel Xeon).", "search for the lowest product with the learned potential PET-MAD and D3(BJ), 4 runs (113 to 118 atoms): 410 to 612 s each on 16 vCPUs (AMD EPYC).", "r²SCAN+rVV10 relaxation in VASP, with the learned potential PET-MAD choosing the steps, 19 runs (111 to 118 atoms): 201 to 1,342 s each on 32 vCPUs (AMD EPYC, Intel Xeon).", "r²SCAN+rVV10 relaxation of a molecule in VASP, with the learned potential PET-MAD choosing the steps, 4 runs (2 to 6 atoms): 79 to 251 s each on 8 vCPUs (AMD EPYC).", "r²SCAN+rVV10 single point of a molecule in VASP, after a rough start in RPBE, 4 runs (2 to 6 atoms): 91 to 153 s each on 8 vCPUs (AMD EPYC).", "relaxations with the learned potential PET-MAD and D3(BJ) (115 atoms): 1,030 s on 8 vCPUs (AMD EPYC).", "search for the step's paths with the learned potential PET-MAD and D3(BJ) (118 atoms): 4,663 s on 16 vCPUs (AMD EPYC).", "starts for a second search with the learned potential PET-MAD and D3(BJ) (118 atoms): 677 s on 8 vCPUs (AMD EPYC).", "searches for saddles and their ends with a learned potential, and not DFT (118 atoms): 212 s on one shared H100.", "single points on a second search's paths with the learned potential PET-MAD and D3(BJ) (118 atoms): 555 s on 4 vCPUs (AMD EPYC).", "r²SCAN+rVV10 search for saddles and their ends in VASP, with the learned potential PET-MAD choosing the steps (118 atoms): 37,049 s on 32 vCPUs (AMD EPYC).", "first guesses at the step's saddles with the learned potential PET-MAD and D3(BJ) (118 atoms): 510 s on 16 vCPUs (AMD EPYC).", "relaxations with a learned potential, and not DFT (112 atoms): 39 s on one shared H100.", "checks of the proposed structures with the learned potential PET-MAD and D3(BJ) (118 atoms): 145 s on 8 vCPUs (AMD EPYC).", "rev-vdW-DF2 single point in VASP, after a rough start in RPBE, 5 runs (112 to 118 atoms): 138 to 232 s each on 16 vCPUs (AMD EPYC, Intel Xeon).", "RPBE single point in VASP, after a rough start in RPBE, 5 runs (112 to 118 atoms): 163 to 315 s each on 16 vCPUs (AMD EPYC, Intel Xeon).", "HSE06-D3(BJ) single point in VASP, after a rough start in RPBE, 5 runs (112 to 118 atoms): 294 to 605 s each on 32 vCPUs (AMD EPYC, Intel Xeon).", "rev-vdW-DF2 single point of a molecule in VASP, after a rough start in RPBE, 2 runs (3 to 6 atoms): 38 to 83 s each on 8 vCPUs (AMD EPYC, Intel Xeon).", "RPBE single point of a molecule in VASP, after a rough start in RPBE, 2 runs (3 to 6 atoms): 19 to 31 s each on 8 vCPUs (AMD EPYC, Intel Xeon).", "HSE06-D3(BJ) single point of a molecule in VASP, after a rough start in RPBE, 2 runs (3 to 6 atoms): 25 to 68 s each on 8 vCPUs (Intel Xeon).", "r²SCAN+rVV10 force constants by finite differences in VASP, 4 runs (112 to 118 atoms): 2,697 to 11,035 s each on 32 vCPUs (AMD EPYC, Intel Xeon).", "r²SCAN+rVV10 force constants by finite differences in VASP, 2 runs (3 to 6 atoms): 425 to 1,326 s each on 8 vCPUs (AMD EPYC, Intel Xeon)."]}